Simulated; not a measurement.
{"formula": "RbTcF5", "space_group": "C2/c", "property": "effective masses", "method": {"name": "r²SCAN without spin–orbit coupling or phonons, as the bare bands' conductivity masses, averaged over each edge's carriers at 300 K", "program": "The DFT code and BoltzTraP2 26.3.1", "known_error": "We have no test on magnets or on bands as narrow as its holes', whose masses depend strongly on the functional, and whose real carriers often hop as small polarons."}, "notes": ["A carrier's mass is the harmonic mean over directions.", "The distance to the next band is the least at one k-point, among the states within 0.1 eV of the edge.", "The moments are held in their order, which a real crystal may have lost at 300 K. Another order, even of nearly the same energy, can halve or double a heavy mass.", "Values are capped at 50 mₑ. A heavier mass is only rough, and the interpolation's noise can make it far too light.", "Coordinates of k are in the reciprocal axes of the conventional cell.", "The remaining notes are on the crystal's structure and ground state.", "r²SCAN can choose the wrong magnetic order, or give one to a crystal that really has none."], "caution": "Some of these results are doubtful; see the notes after them.", "structure": {"cell": {"a": 7.915, "b": 7.884, "c": 7.686, "beta": 92.69}, "sites": [["Rb", "4e", 0, 0.4664, 0.25], ["Tc", "4a", 0, 0, 0], ["F", "4e", 0, 0.0726, 0.25], ["F", "8f", -0.0548, 0.2298, 0.94], ["F", "8f", 0.2366, -0.0509, 0.4953]], "relaxed_in": "r²SCAN", "starting_structure": "a calculated one from the Alexandria database"}, "values": {"electron_mass_mₑ": 1.7, "electron_masses_by_direction_mₑ": {"along c": 0.57, "along b": "over 50", "normal to the bc plane": "over 50"}, "electron_density_of_states_mass_mₑ": 7.5, "effective_density_of_conduction_states_at_300_K_per_cm3": 5.1e+20, "conduction_bottom_at": "Γ", "distance_to_the_next_conduction_band_of_its_spin_eV": 0.31, "hole_mass_mₑ": 10, "hole_masses_by_direction_mₑ": {"along b": 6.5, "along a": 6.8, "normal to the ab plane": "over 50"}, "hole_density_of_states_mass_mₑ": 9.8, "effective_density_of_valence_states_at_300_K_per_cm3": 7.7e+20, "valence_top_at": "zone-boundary point k = (1, 0, −0.5)", "distance_to_the_next_valence_band_of_its_spin_eV": 0.6}, "ground_state": {"method": "r²SCAN", "program": "dft", "energy_above_hull_meV_per_atom": 33, "magnetic_order": "antiferromagnetic"}, "notes_on_the_results": {"notes": ["Electrons, whose edge lies at Γ: 0.57 mₑ along c, 120 along b and 170 normal to the bc plane, with a harmonic mean of 1.69. Their density-of-states mass, with all bands and valleys, is 7.48 mₑ. At the edge's own wavevector, the next band of its spin lies 0.42 eV higher. Among the states within 0.1 eV of the edge, that vertical distance falls to about 0.31 eV.", "Holes, whose edge lies at the zone-boundary point k = (1, 0, −0.5): 6.54 mₑ along b, 6.78 along a and 9200 normal to the ab plane, with a harmonic mean of 9.99. Their density-of-states mass, with all bands and valleys, is 9.76 mₑ. At the edge's own wavevector, the next band of its spin lies 0.70 eV lower. Among the states within 0.1 eV of the edge, that vertical distance falls to about 0.60 eV.", "The gap of these bands, 1.84 eV, is well under HSE06's, 3.43, so their edges may be other states than the real ones, or have other shapes.", "The remaining notes are on the crystal's structure and ground state.", "The crystal's relaxation moved far from the starting structure.", "The crystal lies 33 meV per atom above another structure of this formula, one built by analogy in space group P2_12_12_1.", "Without a U, the gap in r²SCAN of a compound with moments on an open d shell can be several times too narrow."]}, "run_times": {"this_property": ["r²SCAN single point with band energies, 5 runs (14 atoms, 192 k-points, spin-polarised): from 19 s (bands at 310 k-points) to 41 s (bands at 320 k-points) on 16 vCPUs, summing to 2.6 min.", "BoltzTraP2, band interpolation and Boltzmann transport (14 atoms, 6 bands, 652 irreducible k-points): 11 s on 4 vCPUs (AMD EPYC).", "Together these used 42 vCPU-minutes."]}}